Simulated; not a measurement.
{"material": "amorphous Ge₀.₈Ga₀.₂O₁.₉ on GaN", "family": "amorphous insulators on GaN and silicon carbide", "design": {"channel": "GaN", "host": "Ge", "guest": "Ga", "share": 0.2, "nitrogen": 0}, "what": "one periodic stack of amorphous Ge₀.₈Ga₀.₂O₁.₉ and GaN(0001), with two interfaces", "formula": "Ga128Ge32H18N120O85", "method": "Quenched from the melt with the learned potential PET-MAD, and partly relaxed in r²SCAN with the channel's inner planes held. The barriers use this stack's line-up, HSE06 edges for the channel, and dielectric-dependent PBE0 edges for the vibrating glass. The channel is two mirrored halves, whose backs are capped with hydrogen and face each other across a gap.", "check_against_measurements": {"summary": "Barriers for holes were compared with 18 photoemission values from three groups, mostly of simple oxides on GaN. A change of insulator within one group's values was 0.63 eV off, against 1.03 eV for predicting no change, but among the metal oxides alone it was hardly better than predicting no change. Barriers for electrons failed the same check (1.6 eV off, no better than no change), and oxynitrides, the interface's own dipole and the other properties are unchecked.", "properties": {"barrier for holes": {"bar": "missed, with an error in a change of 0.63 eV, where 0.5 was allowed and predicting no change gives 1.03", "least_change_taken_as_resolved": "0.65 eV"}}, "failed": {"barrier for electrons": "an error in a change of 1.63 eV, against a bar of 0.50 and 1.60 for predicting no change"}}, "known_limit": "Against 12 measured cases on GaN and SiC, ten of this method's conduction edges were within about 0.8 eV, as often high as low. MgO's was about 3 eV too low, and that of an oxide of Al and Ti 1.5 eV too high. So a change in the barrier for electrons between insulators was no better than predicting none.", "caveats": ["By our own rule, a cell is partly crystallised if its cations' strongest Bragg peak is over half a perfect crystal's. Glassy ones have 0.15 to 0.4 of it, and some lie between.", "The hybrid's gaps of these glasses can miss those of real films by about 2 eV either way. Silica's is 9.9 eV against a measured 8.9 (Afanas'ev and Stesmans, 2000), and MgO's barriers on GaN are 2.3 eV for holes and 0.1 for electrons, against a measured 1.2 and 2.8 (Supardan and colleagues, 2019)."], "quench_ps": 13.8, "partly_crystallised": false, "strongest_bragg_peak_of_the_cations": 0.189, "barriers_ev": {"electrons": 1.176, "holes": 2.148}, "r2scan_gap_at_one_k_point_ev": 1.822, "largest_force_left_ev_angstrom": 0.08, "structure_from_learned_potential": {"lattice_angstrom": [[9.567, 5.524, 0.0], [-9.567, 5.524, 0.0], [0.0, 0.0, 47.229]], "sites_fractional": [["Ga", 0.0038, 0.5, 0.5958], ["Ga", 0.1649, 0.8343, 0.593], ["Ga", 0.9948, 0.9939, 0.5947], ["Ga", 0.1755, 0.3351, 0.5968], ["Ga", 0.3362, 0.6707, 0.5921], ["Ga", 0.3341, 0.1637, 0.5943], ["Ga", 0.5077, 0.5004, 0.5935], ["Ga", 0.6663, 0.8312, 0.596], ["Ga", 0.5024, 0.0014, 0.5929], ["Ga", 0.6678, 0.3336, 0.5917], ["Ga", 0.8376, 0.6687, 0.5952], ["Ga", 0.837, 0.1674, 0.5939], ["N", 0.1675, 0.6676, 0.5805], ["N", 0.3329, 0.9967, 0.5801], ["N", 0.1647, 0.1632, 0.5819], ["N", 0.3391, 0.5034, 0.5813], ["N", 0.5029, 0.8347, 0.58], ["N", 0.4994, 0.3301, 0.5794], ["N", 0.6722, 0.6682, 0.5808], ["N", 0.8306, 0.998, 0.5809], ["N", 0.6699, 0.1682, 0.5793], ["N", 0.8382, 0.5008, 0.5808], ["N", 0.0009, 0.8318, 0.5795], ["N", 0.0083, 0.3354, 0.5821], ["Ga", 0.1662, 0.6667, 0.5391], ["Ga", 0.3333, 0.9996, 0.539], ["Ga", 0.166, 0.166, 0.5401], ["Ga", 0.3339, 0.4999, 0.5395], ["Ga", 0.5012, 0.8339, 0.539], ["Ga", 0.4997, 0.3326, 0.5387], ["Ga", 0.668, 0.6674, 0.5396], ["Ga", 0.8325, 0.9993, 0.5397], ["Ga", 0.6674, 0.1669, 0.5387], ["Ga", 0.8347, 0.5008, 0.5395], ["Ga", 0.9997, 0.8329, 0.5389], ["Ga", 0.0017, 0.334, 0.5401], ["N", 0.0, 0.5, 0.5255], ["N", 0.1667, 0.8333, 0.5255], ["N", 0.0, 0.0, 0.5255], ["N", 0.1667, 0.3333, 0.5255], ["N", 0.3333, 0.6667, 0.5255], ["N", 0.3333, 0.1667, 0.5255], ["N", 0.5, 0.5, 0.5255], ["N", 0.6667, 0.8333, 0.5255], ["N", 0.5, 0.0, 0.5255], ["N", 0.6667, 0.3333, 0.5255], ["N", 0.8333, 0.6667, 0.5255], ["N", 0.8333, 0.1667, 0.5255], ["Ga", 0.0, 0.5, 0.4841], ["Ga", 0.1667, 0.8333, 0.4841], ["Ga", 0.0, 0.0, 0.4841], ["Ga", 0.1667, 0.3333, 0.4841], ["Ga", 0.3333, 0.6667, 0.4841], ["Ga", 0.3333, 0.1667, 0.4841], ["Ga", 0.5, 0.5, 0.4841], ["Ga", 0.6667, 0.8333, 0.4841], ["Ga", 0.5, 0.0, 0.4841], ["Ga", 0.6667, 0.3333, 0.4841], ["Ga", 0.8333, 0.6667, 0.4841], ["Ga", 0.8333, 0.1667, 0.4841], ["N", 0.1667, 0.6667, 0.4705], ["N", 0.3333, 1.0, 0.4705], ["N", 0.1667, 0.1667, 0.4705], ["N", 0.3333, 0.5, 0.4705], ["N", 0.5, 0.8333, 0.4705], ["N", 0.5, 0.3333, 0.4705], ["N", 0.6667, 0.6667, 0.4705], ["N", 0.8333, 1.0, 0.4705], ["N", 0.6667, 0.1667, 0.4705], ["N", 0.8333, 0.5, 0.4705], ["N", 0.0, 0.8333, 0.4705], ["N", 1.0, 0.3333, 0.4705], ["Ga", 0.1667, 0.6667, 0.4291], ["Ga", 0.3333, 1.0, 0.4291], ["Ga", 0.1667, 0.1667, 0.4291], ["Ga", 0.3333, 0.5, 0.4291], ["Ga", 0.5, 0.8333, 0.4291], ["Ga", 0.5, 0.3333, 0.4291], ["Ga", 0.6667, 0.6667, 0.4291], ["Ga", 0.8333, 1.0, 0.4291], ["Ga", 0.6667, 0.1667, 0.4291], ["Ga", 0.8333, 0.5, 0.4291], ["Ga", 0.0, 0.8333, 0.4291], ["Ga", 1.0, 0.3333, 0.4291], ["N", 0.0, 0.5, 0.4156], ["N", 0.1667, 0.8333, 0.4156], ["N", 0.0, 0.0, 0.4156], ["N", 0.1667, 0.3333, 0.4156], ["N", 0.3333, 0.6667, 0.4156], ["N", 0.3333, 0.1667, 0.4156], ["N", 0.5, 0.5, 0.4156], ["N", 0.6667, 0.8333, 0.4156], ["N", 0.5, 0.0, 0.4156], ["N", 0.6667, 0.3333, 0.4156], ["N", 0.8333, 0.6667, 0.4156], ["N", 0.8333, 0.1667, 0.4156], ["Ga", 0.0, 0.5, 0.3741], ["Ga", 0.1667, 0.8333, 0.3741], ["Ga", 0.0, 0.0, 0.3741], ["Ga", 0.1667, 0.3333, 0.3741], ["Ga", 0.3333, 0.6667, 0.3741], ["Ga", 0.3333, 0.1667, 0.3741], ["Ga", 0.5, 0.5, 0.3741], ["Ga", 0.6667, 0.8333, 0.3741], ["Ga", 0.5, 0.0, 0.3741], ["Ga", 0.6667, 0.3333, 0.3741], ["Ga", 0.8333, 0.6667, 0.3741], ["Ga", 0.8333, 0.1667, 0.3741], ["N", 0.1667, 0.6667, 0.3606], ["N", 0.3333, 1.0, 0.3606], ["N", 0.1667, 0.1667, 0.3606], ["N", 0.3333, 0.5, 0.3606], ["N", 0.5, 0.8333, 0.3606], ["N", 0.5, 0.3333, 0.3606], ["N", 0.6667, 0.6667, 0.3606], ["N", 0.8333, 1.0, 0.3606], ["N", 0.6667, 0.1667, 0.3606], ["N", 0.8333, 0.5, 0.3606], ["N", 0.0, 0.8333, 0.3606], ["N", 1.0, 0.3333, 0.3606], ["H", 0.3333, 1.0, 0.339], ["H", 0.1667, 0.1667, 0.339], ["H", 0.3333, 0.5, 0.339], ["H", 0.5, 0.8333, 0.339], ["H", 0.6667, 0.6667, 0.339], ["H", 0.6667, 0.1667, 0.339], ["H", 0.8333, 0.5, 0.339], ["H", 0.0, 0.8333, 0.339], ["H", 1.0, 0.3333, 0.339], ["Ga", 0.0004, 0.5061, 0.0032], ["Ga", 0.1694, 0.8352, 0.0008], ["Ga", 0.9989, 0.0019, 0.9985], ["Ga", 0.1681, 0.3361, 0.0014], ["Ga", 0.3312, 0.6693, 0.0054], ["Ga", 0.3329, 0.1645, 0.9995], ["Ga", 0.4988, 0.5044, 0.9992], ["Ga", 0.6624, 0.8339, 0.9982], ["Ga", 0.5061, 0.0063, 0.0011], ["Ga", 0.6684, 0.3389, 0.0024], ["Ga", 0.8324, 0.6707, 0.9998], ["Ga", 0.8375, 0.1727, 0.0005], ["N", 0.1647, 0.67, 0.0158], ["N", 0.3365, 0.0011, 0.0141], ["N", 0.1665, 0.1661, 0.0131], ["N", 0.3328, 0.5006, 0.0152], ["N", 0.5013, 0.8384, 0.0146], ["N", 0.4988, 0.3359, 0.0123], ["N", 0.6666, 0.6704, 0.0132], ["N", 0.8305, 0.0021, 0.0122], ["N", 0.6727, 0.1743, 0.0145], ["N", 0.8327, 0.5049, 0.0147], ["N", 0.0012, 0.8361, 0.0127], ["N", 0.0005, 0.3379, 0.0141], ["Ga", 0.1663, 0.6677, 0.0564], ["Ga", 0.3339, 0.0, 0.0551], ["Ga", 0.1665, 0.1658, 0.0546], ["Ga", 0.3336, 0.4992, 0.0558], ["Ga", 0.5017, 0.835, 0.0555], ["Ga", 0.4991, 0.3337, 0.0545], ["Ga", 0.6665, 0.6673, 0.0545], ["Ga", 0.8326, 0.9997, 0.0542], ["Ga", 0.6678, 0.1675, 0.0555], ["Ga", 0.8331, 0.5011, 0.0557], ["Ga", 0.0, 0.8338, 0.0544], ["Ga", 0.0, 0.3335, 0.0555], ["N", 0.0, 0.5, 0.0685], ["N", 0.1667, 0.8333, 0.0685], ["N", 0.0, 0.0, 0.0685], ["N", 0.1667, 0.3333, 0.0685], ["N", 0.3333, 0.6667, 0.0685], ["N", 0.3333, 0.1667, 0.0685], ["N", 0.5, 0.5, 0.0685], ["N", 0.6667, 0.8333, 0.0685], ["N", 0.5, 0.0, 0.0685], ["N", 0.6667, 0.3333, 0.0685], ["N", 0.8333, 0.6667, 0.0685], ["N", 0.8333, 0.1667, 0.0685], ["Ga", 0.0, 0.5, 0.11], ["Ga", 0.1667, 0.8333, 0.11], ["Ga", 0.0, 0.0, 0.11], ["Ga", 0.1667, 0.3333, 0.11], ["Ga", 0.3333, 0.6667, 0.11], ["Ga", 0.3333, 0.1667, 0.11], ["Ga", 0.5, 0.5, 0.11], ["Ga", 0.6667, 0.8333, 0.11], ["Ga", 0.5, 0.0, 0.11], ["Ga", 0.6667, 0.3333, 0.11], ["Ga", 0.8333, 0.6667, 0.11], ["Ga", 0.8333, 0.1667, 0.11], ["N", 0.1667, 0.6667, 0.1235], ["N", 0.3333, 1.0, 0.1235], ["N", 0.1667, 0.1667, 0.1235], ["N", 0.3333, 0.5, 0.1235], ["N", 0.5, 0.8333, 0.1235], ["N", 0.5, 0.3333, 0.1235], ["N", 0.6667, 0.6667, 0.1235], ["N", 0.8333, 1.0, 0.1235], ["N", 0.6667, 0.1667, 0.1235], ["N", 0.8333, 0.5, 0.1235], ["N", 0.0, 0.8333, 0.1235], ["N", 1.0, 0.3333, 0.1235], ["Ga", 0.1667, 0.6667, 0.165], ["Ga", 0.3333, 1.0, 0.165], ["Ga", 0.1667, 0.1667, 0.165], ["Ga", 0.3333, 0.5, 0.165], ["Ga", 0.5, 0.8333, 0.165], ["Ga", 0.5, 0.3333, 0.165], ["Ga", 0.6667, 0.6667, 0.165], ["Ga", 0.8333, 1.0, 0.165], ["Ga", 0.6667, 0.1667, 0.165], ["Ga", 0.8333, 0.5, 0.165], ["Ga", 0.0, 0.8333, 0.165], ["Ga", 1.0, 0.3333, 0.165], ["N", 0.0, 0.5, 0.1785], ["N", 0.1667, 0.8333, 0.1785], ["N", 0.0, 0.0, 0.1785], ["N", 0.1667, 0.3333, 0.1785], ["N", 0.3333, 0.6667, 0.1785], ["N", 0.3333, 0.1667, 0.1785], ["N", 0.5, 0.5, 0.1785], ["N", 0.6667, 0.8333, 0.1785], ["N", 0.5, 0.0, 0.1785], ["N", 0.6667, 0.3333, 0.1785], ["N", 0.8333, 0.6667, 0.1785], ["N", 0.8333, 0.1667, 0.1785], ["Ga", 0.0, 0.5, 0.22], ["Ga", 0.1667, 0.8333, 0.22], ["Ga", 0.0, 0.0, 0.22], ["Ga", 0.1667, 0.3333, 0.22], ["Ga", 0.3333, 0.6667, 0.22], ["Ga", 0.3333, 0.1667, 0.22], ["Ga", 0.5, 0.5, 0.22], ["Ga", 0.6667, 0.8333, 0.22], ["Ga", 0.5, 0.0, 0.22], ["Ga", 0.6667, 0.3333, 0.22], ["Ga", 0.8333, 0.6667, 0.22], ["Ga", 0.8333, 0.1667, 0.22], ["N", 0.1667, 0.6667, 0.2335], ["N", 0.3333, 1.0, 0.2335], ["N", 0.1667, 0.1667, 0.2335], ["N", 0.3333, 0.5, 0.2335], ["N", 0.5, 0.8333, 0.2335], ["N", 0.5, 0.3333, 0.2335], ["N", 0.6667, 0.6667, 0.2335], ["N", 0.8333, 1.0, 0.2335], ["N", 0.6667, 0.1667, 0.2335], ["N", 0.8333, 0.5, 0.2335], ["N", 0.0, 0.8333, 0.2335], ["N", 1.0, 0.3333, 0.2335], ["H", 0.3333, 1.0, 0.2551], ["H", 0.1667, 0.1667, 0.2551], ["H", 0.3333, 0.5, 0.2551], ["H", 0.5, 0.8333, 0.2551], ["H", 0.6667, 0.6667, 0.2551], ["H", 0.6667, 0.1667, 0.2551], ["H", 0.8333, 0.5, 0.2551], ["H", 0.0, 0.8333, 0.2551], ["H", 1.0, 0.3333, 0.2551], ["Ge", 0.3788, 0.4133, 0.6528], ["O", 0.1907, 0.8296, 0.9614], ["Ge", 0.5908, 0.3161, 0.825], ["O", 0.0037, 0.1609, 0.915], ["Ge", 0.3717, 0.8805, 0.6944], ["O", 0.6481, 0.2602, 0.8546], ["O", 0.2784, 0.2596, 0.7852], ["Ga", 0.6345, 0.2362, 0.7608], ["O", 0.7084, 0.3508, 0.9618], ["O", 0.0041, 0.7994, 0.8362], ["O", 0.4045, 0.5467, 0.7594], ["O", 0.6529, 0.5773, 0.7331], ["Ge", 0.7563, 0.8702, 0.8766], ["Ge", 0.6804, 0.186, 0.9458], ["Ge", 0.5857, 0.65, 0.7564], ["Ge", 0.7195, 0.345, 0.8874], ["Ge", 0.7825, 0.0859, 0.7923], ["O", 0.7931, 0.0406, 0.8695], ["Ge", 0.8947, 0.2049, 0.8537], ["O", 0.3384, 0.1371, 0.9616], ["O", 0.3288, 0.7041, 0.6325], ["O", 0.1483, 0.7031, 0.9058], ["O", 0.4086, 0.1616, 0.8216], ["O", 0.5038, 0.8526, 0.6807], ["O", 0.0802, 0.4532, 0.922], ["O", 0.8511, 0.212, 0.9582], ["O", 0.2123, 0.7291, 0.6833], ["O", 0.1432, 0.9925, 0.9179], ["O", 0.3523, 0.2415, 0.8767], ["O", 0.1864, 0.9638, 0.7881], ["O", 0.3183, 0.6636, 0.9665], ["O", 0.657, 0.3174, 0.7251], ["Ge", 0.2525, 0.6457, 0.7943], ["O", 0.1947, 0.5496, 0.8713], ["Ge", 0.0161, 0.6527, 0.8289], ["O", 0.922, 0.7673, 0.6863], ["O", 0.827, 0.173, 0.6324], ["O", 0.8868, 0.3256, 0.8793], ["Ge", 0.4683, 0.6605, 0.9491], ["O", 0.5271, 0.4731, 0.6313], ["Ga", 0.5365, 0.3948, 0.7118], ["O", 0.258, 0.9474, 0.8632], ["O", 0.4425, 0.1171, 0.7627], ["Ge", 0.0588, 0.9378, 0.8128], ["O", 0.6161, 0.7781, 0.633], ["O", 0.3722, 0.9591, 0.918], ["O", 0.6508, 0.5091, 0.684], ["O", 0.6591, 0.3381, 0.7924], ["O", 0.7433, 0.7701, 0.847], ["O", 0.8742, 0.8746, 0.902], ["Ge", 0.992, 0.0002, 0.925], ["Ge", 0.5082, 0.886, 0.7569], ["O", 0.1342, 0.0801, 0.8362], ["Ge", 0.6734, 0.1626, 0.6435], ["O", 0.3637, 0.6313, 0.919], ["O", 0.3733, 0.2896, 0.6782], ["O", 0.3735, 0.0354, 0.6873], ["Ga", 0.8235, 0.6147, 0.7082], ["Ge", 0.0247, 0.29, 0.9382], ["O", 0.6163, 0.8108, 0.9603], ["O", 0.3914, 0.3066, 0.7346], ["O", 0.0723, 0.2706, 0.8521], ["O", 0.9104, 0.5718, 0.7999], ["Ge", 0.1658, 0.6801, 0.6481], ["Ga", 0.1788, 0.6475, 0.942], ["O", 0.0402, 0.5223, 0.6348], ["O", 0.6162, 0.8184, 0.7472], ["O", 0.8661, 0.3534, 0.7618], ["Ge", 0.295, 0.8571, 0.8878], ["O", 0.6816, 0.9245, 0.8091], ["Ge", 0.0357, 0.5139, 0.8873], ["O", 0.0042, 0.5475, 0.964], ["Ge", 0.9533, 0.5374, 0.766], ["Ga", 0.9688, 0.2728, 0.7456], ["O", 0.133, 0.5893, 0.7665], ["Ge", 0.265, 0.9892, 0.9408], ["Ge", 0.7425, 0.8057, 0.811], ["O", 0.1899, 0.7032, 0.8229], ["O", 0.1356, 0.8152, 0.6341], ["Ge", 0.2884, 0.1112, 0.8523], ["O", 0.4096, 0.7981, 0.7865], ["O", 0.9268, 0.9178, 0.6295], ["O", 0.6302, 0.4354, 0.8963], ["O", 0.5537, 0.0449, 0.9633], ["O", 0.9517, 0.5629, 0.8609], ["O", 0.148, 0.3251, 0.9634], ["O", 0.8692, 0.4865, 0.912], ["Ge", 0.4778, 0.7291, 0.6551], ["O", 0.8828, 0.243, 0.7116], ["O", 0.8235, 0.2063, 0.8205], ["Ge", 0.3295, 0.133, 0.7841], ["O", 0.3597, 0.1487, 0.6315], ["O", 0.8577, 0.4747, 0.6842], ["O", 0.1514, 0.347, 0.7394], ["O", 0.5251, 0.0163, 0.6313], ["O", 0.6424, 0.0657, 0.768], ["O", 0.3983, 0.5172, 0.866], ["Ge", 0.8449, 0.5193, 0.9469], ["Ge", 0.2988, 0.3646, 0.7545], ["O", 0.8125, 0.6424, 0.9608], ["O", 0.6583, 0.1961, 0.9106], ["O", 0.4082, 0.8129, 0.8715], ["O", 0.5691, 0.4515, 0.8357], ["O", 0.5993, 0.7589, 0.894], ["O", 0.9584, 0.9779, 0.961], ["O", 0.4082, 0.565, 0.6718], ["O", 0.65, 0.6573, 0.7909], ["O", 0.9087, 0.9105, 0.7964], ["O", 0.9228, 0.1322, 0.771], ["Ga", 0.2185, 0.4415, 0.8445], ["O", 0.266, 0.5084, 0.8093], ["Ge", 0.4202, 0.6692, 0.8834], ["Ge", 0.2975, 0.109, 0.6655], ["Ge", 0.781, 0.3092, 0.7005], ["O", 0.3959, 0.8827, 0.731], ["O", 0.1203, 0.0089, 0.6698], ["O", 0.4727, 0.515, 0.9612], ["Ge", 0.9889, 0.845, 0.6542], ["Ga", 0.4986, 0.4216, 0.8712], ["O", 0.8522, 0.6511, 0.634], ["Ga", 0.741, 0.4889, 0.6533], ["O", 0.6863, 0.3281, 0.6314], ["O", 0.9249, 0.6259, 0.7396], ["O", 0.6547, 0.1773, 0.6793], ["O", 0.2215, 0.3425, 0.6345]]}, "structure_after_r2scan": {"lattice_angstrom": [[9.567, 5.524, 0.0], [-9.567, 5.524, 0.0], [0.0, 0.0, 47.229]], "sites_fractional": [["Ga", 0.0013, 0.4967, 0.5954], ["Ga", 0.163, 0.8318, 0.5931], ["Ga", 0.9924, 0.9908, 0.5948], ["Ga", 0.1736, 0.332, 0.5962], ["Ga", 0.3342, 0.6686, 0.592], ["Ga", 0.3309, 0.1602, 0.5941], ["Ga", 0.5056, 0.4974, 0.5937], ["Ga", 0.6633, 0.8278, 0.5958], ["Ga", 0.501, 0.9994, 0.5928], ["Ga", 0.6658, 0.3307, 0.592], ["Ga", 0.8357, 0.6657, 0.5953], ["Ga", 0.8347, 0.1652, 0.5938], ["N", 0.1655, 0.6653, 0.5804], ["N", 0.3312, 0.9944, 0.5801], ["N", 0.1622, 0.1602, 0.5817], ["N", 0.3381, 0.5015, 0.5813], ["N", 0.501, 0.8326, 0.5799], ["N", 0.4973, 0.3274, 0.5797], ["N", 0.6701, 0.665, 0.5809], ["N", 0.8284, 0.9954, 0.581], ["N", 0.6684, 0.1665, 0.5792], ["N", 0.8357, 0.4982, 0.5809], ["N", 0.9986, 0.829, 0.5797], ["N", 0.0063, 0.3327, 0.5819], ["Ga", 0.166, 0.6666, 0.5391], ["Ga", 0.333, 0.9992, 0.539], ["Ga", 0.1655, 0.1656, 0.54], ["Ga", 0.3339, 0.4998, 0.5395], ["Ga", 0.501, 0.8337, 0.539], ["Ga", 0.4994, 0.3323, 0.5388], ["Ga", 0.6677, 0.667, 0.5397], ["Ga", 0.8322, 0.999, 0.5397], ["Ga", 0.6671, 0.1667, 0.5386], ["Ga", 0.8343, 0.5006, 0.5395], ["Ga", 0.9995, 0.8327, 0.539], ["Ga", 0.0013, 0.3335, 0.54], ["N", 0.0, 0.5, 0.5255], ["N", 0.1667, 0.8333, 0.5255], ["N", 0.0, 0.0, 0.5255], ["N", 0.1667, 0.3333, 0.5255], ["N", 0.3333, 0.6667, 0.5255], ["N", 0.3333, 0.1667, 0.5255], ["N", 0.5, 0.5, 0.5255], ["N", 0.6667, 0.8333, 0.5255], ["N", 0.5, 0.0, 0.5255], ["N", 0.6667, 0.3333, 0.5255], ["N", 0.8333, 0.6667, 0.5255], ["N", 0.8333, 0.1667, 0.5255], ["Ga", 0.0, 0.5, 0.4841], ["Ga", 0.1667, 0.8333, 0.4841], ["Ga", 0.0, 0.0, 0.4841], ["Ga", 0.1667, 0.3333, 0.4841], ["Ga", 0.3333, 0.6667, 0.4841], ["Ga", 0.3333, 0.1667, 0.4841], ["Ga", 0.5, 0.5, 0.4841], ["Ga", 0.6667, 0.8333, 0.4841], ["Ga", 0.5, 0.0, 0.4841], ["Ga", 0.6667, 0.3333, 0.4841], ["Ga", 0.8333, 0.6667, 0.4841], ["Ga", 0.8333, 0.1667, 0.4841], ["N", 0.1667, 0.6667, 0.4705], ["N", 0.3333, 1.0, 0.4705], ["N", 0.1667, 0.1667, 0.4705], ["N", 0.3333, 0.5, 0.4705], ["N", 0.5, 0.8333, 0.4705], ["N", 0.5, 0.3333, 0.4705], ["N", 0.6667, 0.6667, 0.4705], ["N", 0.8333, 1.0, 0.4705], ["N", 0.6667, 0.1667, 0.4705], ["N", 0.8333, 0.5, 0.4705], ["N", 0.0, 0.8333, 0.4705], ["N", 1.0, 0.3333, 0.4705], ["Ga", 0.1667, 0.6667, 0.4291], ["Ga", 0.3333, 1.0, 0.4291], ["Ga", 0.1667, 0.1667, 0.4291], ["Ga", 0.3333, 0.5, 0.4291], ["Ga", 0.5, 0.8333, 0.4291], ["Ga", 0.5, 0.3333, 0.4291], ["Ga", 0.6667, 0.6667, 0.4291], ["Ga", 0.8333, 1.0, 0.4291], ["Ga", 0.6667, 0.1667, 0.4291], ["Ga", 0.8333, 0.5, 0.4291], ["Ga", 0.0, 0.8333, 0.4291], ["Ga", 1.0, 0.3333, 0.4291], ["N", 0.0, 0.5, 0.4156], ["N", 0.1667, 0.8333, 0.4156], ["N", 0.0, 0.0, 0.4156], ["N", 0.1667, 0.3333, 0.4156], ["N", 0.3333, 0.6667, 0.4156], ["N", 0.3333, 0.1667, 0.4156], ["N", 0.5, 0.5, 0.4156], ["N", 0.6667, 0.8333, 0.4156], ["N", 0.5, 0.0, 0.4156], ["N", 0.6667, 0.3333, 0.4156], ["N", 0.8333, 0.6667, 0.4156], ["N", 0.8333, 0.1667, 0.4156], ["Ga", 0.0, 0.5, 0.3741], ["Ga", 0.1667, 0.8333, 0.3741], ["Ga", 0.0, 0.0, 0.3741], ["Ga", 0.1667, 0.3333, 0.3741], ["Ga", 0.3333, 0.6667, 0.3741], ["Ga", 0.3333, 0.1667, 0.3741], ["Ga", 0.5, 0.5, 0.3741], ["Ga", 0.6667, 0.8333, 0.3741], ["Ga", 0.5, 0.0, 0.3741], ["Ga", 0.6667, 0.3333, 0.3741], ["Ga", 0.8333, 0.6667, 0.3741], ["Ga", 0.8333, 0.1667, 0.3741], ["N", 0.1667, 0.6667, 0.3606], ["N", 0.3333, 1.0, 0.3606], ["N", 0.1667, 0.1667, 0.3606], ["N", 0.3333, 0.5, 0.3606], ["N", 0.5, 0.8333, 0.3606], ["N", 0.5, 0.3333, 0.3606], ["N", 0.6667, 0.6667, 0.3606], ["N", 0.8333, 1.0, 0.3606], ["N", 0.6667, 0.1667, 0.3606], ["N", 0.8333, 0.5, 0.3606], ["N", 0.0, 0.8333, 0.3606], ["N", 1.0, 0.3333, 0.3606], ["H", 0.3333, 1.0, 0.339], ["H", 0.1667, 0.1667, 0.339], ["H", 0.3333, 0.5, 0.339], ["H", 0.5, 0.8333, 0.339], ["H", 0.6667, 0.6667, 0.339], ["H", 0.6667, 0.1667, 0.339], ["H", 0.8333, 0.5, 0.339], ["H", 0.0, 0.8333, 0.339], ["H", 1.0, 0.3333, 0.339], ["Ga", 0.0027, 0.5057, 0.003], ["Ga", 0.1684, 0.8368, 0.0009], ["Ga", 0.9968, 0.999, 0.999], ["Ga", 0.1662, 0.3344, 0.0006], ["Ga", 0.3338, 0.6714, 0.0025], ["Ga", 0.3322, 0.1645, 0.9982], ["Ga", 0.4994, 0.5063, 0.9974], ["Ga", 0.6625, 0.8338, 0.9972], ["Ga", 0.5034, 0.0048, 0.0011], ["Ga", 0.6685, 0.339, 0.0023], ["Ga", 0.8334, 0.6705, 0.9996], ["Ga", 0.835, 0.1705, 0.0009], ["N", 0.1676, 0.6707, 0.015], ["N", 0.3366, 0.0034, 0.0141], ["N", 0.1655, 0.166, 0.0125], ["N", 0.3325, 0.501, 0.0137], ["N", 0.5019, 0.8381, 0.0141], ["N", 0.4985, 0.3369, 0.0115], ["N", 0.667, 0.6703, 0.0126], ["N", 0.8293, 0.001, 0.0124], ["N", 0.6713, 0.1734, 0.0143], ["N", 0.8345, 0.5046, 0.0145], ["N", 0.9993, 0.8354, 0.0134], ["N", 0.9994, 0.3359, 0.0141], ["Ga", 0.1674, 0.6679, 0.0559], ["Ga", 0.3339, 0.0006, 0.055], ["Ga", 0.1665, 0.166, 0.0543], ["Ga", 0.3336, 0.4998, 0.0549], ["Ga", 0.5012, 0.8344, 0.055], ["Ga", 0.4987, 0.3339, 0.0541], ["Ga", 0.6665, 0.6674, 0.0541], ["Ga", 0.8322, 0.9991, 0.0543], ["Ga", 0.6674, 0.1673, 0.0555], ["Ga", 0.8335, 0.5013, 0.0556], ["Ga", 0.9996, 0.8335, 0.0547], ["Ga", 1.0, 0.3333, 0.0555], ["N", 0.0, 0.5, 0.0685], ["N", 0.1667, 0.8333, 0.0685], ["N", 0.0, 0.0, 0.0685], ["N", 0.1667, 0.3333, 0.0685], ["N", 0.3333, 0.6667, 0.0685], ["N", 0.3333, 0.1667, 0.0685], ["N", 0.5, 0.5, 0.0685], ["N", 0.6667, 0.8333, 0.0685], ["N", 0.5, 0.0, 0.0685], ["N", 0.6667, 0.3333, 0.0685], ["N", 0.8333, 0.6667, 0.0685], ["N", 0.8333, 0.1667, 0.0685], ["Ga", 0.0, 0.5, 0.11], ["Ga", 0.1667, 0.8333, 0.11], ["Ga", 0.0, 0.0, 0.11], ["Ga", 0.1667, 0.3333, 0.11], ["Ga", 0.3333, 0.6667, 0.11], ["Ga", 0.3333, 0.1667, 0.11], ["Ga", 0.5, 0.5, 0.11], ["Ga", 0.6667, 0.8333, 0.11], ["Ga", 0.5, 0.0, 0.11], ["Ga", 0.6667, 0.3333, 0.11], ["Ga", 0.8333, 0.6667, 0.11], ["Ga", 0.8333, 0.1667, 0.11], ["N", 0.1667, 0.6667, 0.1235], ["N", 0.3333, 1.0, 0.1235], ["N", 0.1667, 0.1667, 0.1235], ["N", 0.3333, 0.5, 0.1235], ["N", 0.5, 0.8333, 0.1235], ["N", 0.5, 0.3333, 0.1235], ["N", 0.6667, 0.6667, 0.1235], ["N", 0.8333, 1.0, 0.1235], ["N", 0.6667, 0.1667, 0.1235], ["N", 0.8333, 0.5, 0.1235], ["N", 0.0, 0.8333, 0.1235], ["N", 1.0, 0.3333, 0.1235], ["Ga", 0.1667, 0.6667, 0.165], ["Ga", 0.3333, 1.0, 0.165], ["Ga", 0.1667, 0.1667, 0.165], ["Ga", 0.3333, 0.5, 0.165], ["Ga", 0.5, 0.8333, 0.165], ["Ga", 0.5, 0.3333, 0.165], ["Ga", 0.6667, 0.6667, 0.165], ["Ga", 0.8333, 1.0, 0.165], ["Ga", 0.6667, 0.1667, 0.165], ["Ga", 0.8333, 0.5, 0.165], ["Ga", 0.0, 0.8333, 0.165], ["Ga", 1.0, 0.3333, 0.165], ["N", 0.0, 0.5, 0.1785], ["N", 0.1667, 0.8333, 0.1785], ["N", 0.0, 0.0, 0.1785], ["N", 0.1667, 0.3333, 0.1785], ["N", 0.3333, 0.6667, 0.1785], ["N", 0.3333, 0.1667, 0.1785], ["N", 0.5, 0.5, 0.1785], ["N", 0.6667, 0.8333, 0.1785], ["N", 0.5, 0.0, 0.1785], ["N", 0.6667, 0.3333, 0.1785], ["N", 0.8333, 0.6667, 0.1785], ["N", 0.8333, 0.1667, 0.1785], ["Ga", 0.0, 0.5, 0.22], ["Ga", 0.1667, 0.8333, 0.22], ["Ga", 0.0, 0.0, 0.22], ["Ga", 0.1667, 0.3333, 0.22], ["Ga", 0.3333, 0.6667, 0.22], ["Ga", 0.3333, 0.1667, 0.22], ["Ga", 0.5, 0.5, 0.22], ["Ga", 0.6667, 0.8333, 0.22], ["Ga", 0.5, 0.0, 0.22], ["Ga", 0.6667, 0.3333, 0.22], ["Ga", 0.8333, 0.6667, 0.22], ["Ga", 0.8333, 0.1667, 0.22], ["N", 0.1667, 0.6667, 0.2335], ["N", 0.3333, 1.0, 0.2335], ["N", 0.1667, 0.1667, 0.2335], ["N", 0.3333, 0.5, 0.2335], ["N", 0.5, 0.8333, 0.2335], ["N", 0.5, 0.3333, 0.2335], ["N", 0.6667, 0.6667, 0.2335], ["N", 0.8333, 1.0, 0.2335], ["N", 0.6667, 0.1667, 0.2335], ["N", 0.8333, 0.5, 0.2335], ["N", 0.0, 0.8333, 0.2335], ["N", 1.0, 0.3333, 0.2335], ["H", 0.3333, 1.0, 0.2551], ["H", 0.1667, 0.1667, 0.2551], ["H", 0.3333, 0.5, 0.2551], ["H", 0.5, 0.8333, 0.2551], ["H", 0.6667, 0.6667, 0.2551], ["H", 0.6667, 0.1667, 0.2551], ["H", 0.8333, 0.5, 0.2551], ["H", 0.0, 0.8333, 0.2551], ["H", 1.0, 0.3333, 0.2551], ["Ge", 0.3728, 0.4054, 0.6533], ["O", 0.1733, 0.8364, 0.9627], ["Ge", 0.5621, 0.2882, 0.8241], ["O", 0.9896, 0.1408, 0.9143], ["Ge", 0.3592, 0.8693, 0.6942], ["O", 0.619, 0.2361, 0.8542], ["O", 0.2607, 0.2493, 0.7893], ["Ga", 0.5803, 0.1995, 0.7594], ["O", 0.7099, 0.3504, 0.9617], ["O", 0.9379, 0.7706, 0.8324], ["O", 0.405, 0.5346, 0.7684], ["O", 0.6325, 0.5663, 0.7342], ["Ge", 0.7111, 0.8488, 0.8827], ["Ge", 0.6702, 0.1826, 0.946], ["Ge", 0.5805, 0.6423, 0.7599], ["Ge", 0.7004, 0.3303, 0.886], ["Ge", 0.7527, 0.0648, 0.7913], ["O", 0.7546, 0.021, 0.8732], ["Ge", 0.8589, 0.1781, 0.8539], ["O", 0.3256, 0.1412, 0.9598], ["O", 0.3219, 0.6989, 0.6323], ["O", 0.1395, 0.6776, 0.9086], ["O", 0.3798, 0.1285, 0.8229], ["O", 0.4938, 0.8458, 0.6804], ["O", 0.0515, 0.418, 0.9192], ["O", 0.8377, 0.1965, 0.958], ["O", 0.2003, 0.7187, 0.6831], ["O", 0.124, 0.9736, 0.9168], ["O", 0.3555, 0.2178, 0.8798], ["O", 0.1285, 0.9554, 0.791], ["O", 0.3338, 0.6792, 0.9635], ["O", 0.6274, 0.2954, 0.7253], ["Ge", 0.2171, 0.6344, 0.7949], ["O", 0.1717, 0.5277, 0.8709], ["Ge", 0.9861, 0.6434, 0.829], ["O", 0.8909, 0.7574, 0.6867], ["O", 0.8223, 0.1718, 0.6322], ["O", 0.8626, 0.3184, 0.8759], ["Ge", 0.4862, 0.6683, 0.9436], ["O", 0.5243, 0.4651, 0.6319], ["Ga", 0.5145, 0.3842, 0.7133], ["O", 0.234, 0.911, 0.864], ["O", 0.389, 0.083, 0.7632], ["Ge", 0.0234, 0.9403, 0.8197], ["O", 0.6055, 0.768, 0.6324], ["O", 0.3584, 0.9546, 0.9181], ["O", 0.6262, 0.498, 0.6851], ["O", 0.6208, 0.307, 0.7906], ["O", 0.6657, 0.7457, 0.8519], ["O", 0.8426, 0.8535, 0.904], ["Ge", 0.9742, 0.9797, 0.9253], ["Ge", 0.4822, 0.8633, 0.7576], ["O", 0.121, 0.0632, 0.8453], ["Ge", 0.6694, 0.1603, 0.6441], ["O", 0.3276, 0.5709, 0.9203], ["O", 0.3608, 0.2785, 0.6789], ["O", 0.3679, 0.0267, 0.6862], ["Ga", 0.8012, 0.6038, 0.7091], ["Ge", 0.0059, 0.2644, 0.9383], ["O", 0.625, 0.8191, 0.9588], ["O", 0.3691, 0.3004, 0.7364], ["O", 0.0365, 0.2429, 0.8514], ["O", 0.8797, 0.5297, 0.803], ["Ge", 0.1568, 0.6726, 0.6477], ["Ga", 0.1787, 0.5874, 0.94], ["O", 0.0325, 0.5146, 0.6344], ["O", 0.5908, 0.798, 0.7474], ["O", 0.8461, 0.3353, 0.7626], ["Ge", 0.2773, 0.8344, 0.8909], ["O", 0.632, 0.8993, 0.8055], ["Ge", 0.0125, 0.5024, 0.8878], ["O", 0.0095, 0.5322, 0.9632], ["Ge", 0.9223, 0.5159, 0.7672], ["Ga", 0.9533, 0.2631, 0.7468], ["O", 0.1058, 0.5877, 0.7661], ["Ge", 0.2509, 0.9849, 0.9413], ["Ge", 0.7099, 0.8031, 0.8166], ["O", 0.162, 0.7059, 0.8222], ["O", 0.1275, 0.8073, 0.6338], ["Ge", 0.279, 0.0834, 0.8564], ["O", 0.3767, 0.7793, 0.7864], ["O", 0.924, 0.9165, 0.6297], ["O", 0.6265, 0.4353, 0.8927], ["O", 0.5386, 0.0449, 0.9631], ["O", 0.9449, 0.5727, 0.863], ["O", 0.1403, 0.3386, 0.9623], ["O", 0.8584, 0.4771, 0.9119], ["Ge", 0.4695, 0.7222, 0.655], ["O", 0.8861, 0.2558, 0.7113], ["O", 0.789, 0.1782, 0.8206], ["Ge", 0.2905, 0.1088, 0.7871], ["O", 0.3392, 0.1386, 0.6317], ["O", 0.8345, 0.4687, 0.6854], ["O", 0.1403, 0.3509, 0.7461], ["O", 0.5216, 0.0153, 0.6311], ["O", 0.6108, 0.0467, 0.7666], ["O", 0.3696, 0.4876, 0.8645], ["Ge", 0.8538, 0.5172, 0.9472], ["Ge", 0.2874, 0.3596, 0.7593], ["O", 0.8257, 0.644, 0.9606], ["O", 0.6457, 0.189, 0.9107], ["O", 0.3913, 0.7864, 0.8755], ["O", 0.5351, 0.4227, 0.8333], ["O", 0.5571, 0.7242, 0.9027], ["O", 0.953, 0.9816, 0.9615], ["O", 0.3992, 0.5576, 0.6714], ["O", 0.6825, 0.6786, 0.7913], ["O", 0.8768, 0.9579, 0.8161], ["O", 0.8871, 0.104, 0.7685], ["Ga", 0.1835, 0.4117, 0.8434], ["O", 0.2173, 0.4887, 0.8093], ["Ge", 0.3673, 0.6218, 0.8845], ["Ge", 0.2838, 0.0972, 0.666], ["Ge", 0.7673, 0.3042, 0.7019], ["O", 0.3781, 0.8677, 0.7306], ["O", 0.1084, 0.9906, 0.6721], ["O", 0.4878, 0.5255, 0.9592], ["Ge", 0.9716, 0.8343, 0.6552], ["Ga", 0.4797, 0.4019, 0.8699], ["O", 0.8407, 0.6455, 0.6346], ["Ga", 0.7144, 0.4832, 0.6534], ["O", 0.6773, 0.3236, 0.6319], ["O", 0.891, 0.6064, 0.7417], ["O", 0.6506, 0.1691, 0.6799], ["O", 0.2205, 0.3386, 0.6337]]}, "definitions": "The barrier for holes is the channel's valence edge less the insulator's, and that for electrons is the insulator's conduction edge less the channel's. By our own rule, the glass's valence edge passes over one filled level for every 20 anions, which in oxides usually puts it 0.2 to 0.7 eV under the highest, and with nitrogen can put it further. Its conduction edge passes over up to as many empty levels that are spread over fewer than ten atoms.", "run_times": ["r²SCAN and HSE06 on the channel's crystal (4 atoms): 11 s on 16 vCPUs (Intel Xeon).", "melt, quench and vibrations of the glass with PET-MAD, 6 runs (116 atoms): 2,028 to 2,430 s each on 4 vCPUs (AMD EPYC).", "r²SCAN relaxation of the glass in the DFT code, 6 runs (116 atoms): 195 to 806 s each on 16 vCPUs (Intel Xeon).", "levels of the glass in the DFT code, once with HSE06 and twice with dielectric-dependent PBE0, 6 runs (116 atoms): 543 to 929 s each on 16 vCPUs (AMD EPYC, Intel Xeon).", "melt and quench of the insulator on the channel with PET-MAD, 10 runs (293 atoms): 1,124 to 2,746 s each on 16 vCPUs (AMD EPYC).", "r²SCAN relaxation of the stack in the DFT code, 10 runs (383 atoms): 387 to 707 s each on 16 vCPUs (Intel Xeon)."]}